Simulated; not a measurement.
{"formula": "K3AlSe3", "space_group": "P2_1/c", "property": "band gap under pressure", "method": {"name": "r²SCAN+rVV10, from cells of slightly less and more volume with the shape and atoms relaxed, at 0 K", "program": "dft", "known_error": "In our tests of r²SCAN on nine mostly stiff crystals without moments, the gap's dE/d ln V was on average 1.0 eV from the measured one and its dE/dP 7 meV per GPa, though a soft crystal's error per GPa can be many times that."}, "notes": ["The remaining notes are on the crystal's structure and ground state.", "The gap in r²SCAN+rVV10 is typically 20 to 30% too narrow, by our tests."], "structure": {"cell": {"a": 7.998, "b": 12.788, "c": 10.427, "beta": 127.48}, "sites": [["K", "4e", 0.1192, 0.1265, 0.4771], ["K", "4e", 0.1528, 0.0868, 0.8909], ["K", "4e", 0.372, 0.6855, 0.5794], ["Al", "4e", 0.4351, 0.06, 0.3385], ["Se", "4e", 0.1432, 0.1749, 0.1862], ["Se", "4e", 0.3478, 0.6128, 0.8767], ["Se", "4e", 0.3727, 0.5515, 0.2646]], "relaxed_in": "r²SCAN+rVV10", "starting_structure": "a calculated one from the Materials Project"}, "values": {"gap_slope_with_pressure_meV_per_GPa": 171, "gap_slope_with_log_volume_eV": -3.5, "least_direct_gap_slope_with_log_volume_eV": -3.75, "hydrostatic_bulk_modulus_GPa": 20.4}, "ground_state": {"method": "r²SCAN+rVV10", "program": "dft", "energy_above_hull_meV_per_atom": 0, "band_gap_eV": 3.09, "magnetic_order": "none"}, "notes_on_the_results": {"notes": ["With 2% less and more volume (steps of 0.02 in ln V), and the shape and atoms relaxed, the pressure changes by +0.43 and −0.39 GPa, which is a bulk modulus of 20.4 GPa. Each 1% of volume changes a by 0.30%, b by 0.48% and c by 0.28%, and the angles too.", "The r²SCAN+rVV10 gap changes by +70 meV when squeezed and by −70 meV when stretched, so dE/d ln V is −3.50 eV and dE/dP is 171.5 meV per GPa.", "The least direct gap changes by +76 meV when squeezed and by −74 meV when stretched, so its dE/d ln V is −3.75 eV and its dE/dP is 183.5 meV per GPa."]}, "run_times": {"this_property": ["r²SCAN+rVV10 relaxation in a fixed cell, 7 runs (28 atoms, 48 k-points): from 37 s (1 step) to 3.2 min (6 steps) on 16 vCPUs, summing to 10 min.", "r²SCAN+rVV10 single point with band energies, 3 runs (28 atoms, 12 k-points): from 23 s (bands at 24 k-points) to 37 s (bands at 41 k-points) on 16 vCPUs (Intel Xeon), summing to 83 s.", "Together these used 3.1 vCPU-hours."]}}